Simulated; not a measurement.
{"formula": "NiU2O6", "space_group": "P321", "property": "orbital make-up of the electronic states", "method": {"name": "r²SCAN+U (U = 2.4 eV on Ni and 1 eV on uranium), with Löwdin's projections of the states", "program": "dft", "known_error": "We haven't tested it with a U on an f shell, and without a U another choice of orbitals often changes a share by 10 to 60% of itself, and typically moves a centre by 0.1 eV, or by 0.3 for an early metal's d and 0.7 for a metal's p."}, "notes": ["The DFT code projects the states on free atoms' orbitals, made orthogonal by Löwdin's method, and our own script averages over energy, so counts and shares are approximate.", "A shell's centre is the mean energy of the middle 80% of its filled states, over all its element's atoms, and its marks are the means around their 10% and 90% points. Its count includes its share of the bonds, so a formally empty shell has one too.", "What a shell has below the lowest energy that is counted, as in the 2s bands of N, O and F, is left out, so its count can be short.", "Energies are from the valence-band top, and states are counted down to −12 eV. A shell may have gaps between its marks, so its centre is a mean and needn't be a level. Weight in a distant band can pull a mark far out, and the centre too.", "The U lowers the filled states of the shell that it acts on and raises the empty ones, so these figures depend on its size.", "In reality the 5f states of U are much changed by spin–orbit coupling and by correlation, which are left out, so their figures are only a rough guide.", "The shares of the highest filled and the lowest empty state are means over any states that are degenerate with them. Those within 0.3 eV can differ, since a flatter band nearby can outweigh that state.", "The rest of the states lies in shells that aren't named, such as most elements' outer s, or in no orbital, as between the atoms. Most metals' empty p shells aren't projected on, so their neighbours' counts and shares take in part of that weight.", "The d shell of U is wide enough to take in part of the neighbours' states, so its weight in the filled states can be too high.", "The remaining notes are on the crystal's structure and ground state.", "The ground state's moments on uranium are the spins alone, without the orbital moments that spin–orbit coupling brings. The real moments on uranium, and their order, may be quite different, or they may vanish.", "In our tests on oxides, the gap in r²SCAN with a U missed measured ones by 0.5 eV on average, and was about as often too wide as too narrow.", "With spin–orbit coupling a gap in r²SCAN+U is usually too narrow, so it needn't be nearer the real one than the gap without.", "r²SCAN+U can choose the wrong magnetic order, or give one to a crystal that really has none."], "caution": "The crystal's structure or ground state is in some doubt; see the notes after the results.", "structure": {"cell": {"a": 9.066, "c": 5.031}, "sites": [["Ni", "1a", 0, 0, 0], ["Ni", "2d", "1/3", "2/3", 0.4958], ["U", "3e", 0.356, 0, 0], ["U", "3f", 0.6904, 0, 0.5], ["O", "6g", 0.097, 0.2209, 0.224], ["O", "6g", 0.1136, 0.5695, 0.2658], ["O", "6g", 0.2208, 0.4468, 0.7272]], "relaxed_in": "r²SCAN+U (U = 2.4 eV on Ni and 1 eV on uranium)", "starting_structure": "a calculated one from the Materials Project"}, "values": {"filled_shells": {"Ni 3d": {"electrons_per_atom": 8.2, "centre_eV": -3.17, "lower_mark_eV": -5.5, "upper_mark_eV": -1.3}, "U 6d": {"electrons_per_atom": 1.5, "centre_eV": -4.11, "lower_mark_eV": -5.5, "upper_mark_eV": -2.1}, "U 5f": {"electrons_per_atom": 2.5, "centre_eV": -1.55, "lower_mark_eV": -3.8, "upper_mark_eV": 0.0}, "O 2p": {"electrons_per_atom": 4.7, "centre_eV": -3.06, "lower_mark_eV": -5.0, "upper_mark_eV": -1.3}}, "shares_within_0.3_eV_of_the_valence_band_top_percent": {"U 5f": 96, "O 2p": 3, "the rest": 1}, "shares_within_0.3_eV_of_the_conduction_band_bottom_percent": {"U 5f": 90, "O 2p": 4, "U 6d": 2, "Ni 3d": 2, "the rest": 2}, "shares_of_the_highest_filled_state_percent": {"U 5f": 95, "O 2p": 4}, "shares_of_the_lowest_empty_state_percent": {"U 5f": 92, "O 2p": 5, "U 6d": 2, "the rest": 2}, "other_spins_edge_below_the_valence_band_top_eV": 0.1, "other_spins_edge_above_the_conduction_band_bottom_eV": 0.01, "top_and_bottom_have_opposite_spins": true}, "ground_state": {"method": "r²SCAN+U", "program": "dft", "energy_above_hull_meV_per_atom": 0, "magnetic_order": "ferrimagnetic"}, "notes_on_the_results": {"notes": ["The remaining notes are on the crystal's structure and ground state.", "The electrons with a U may settle in several states, and this is the lowest that a search found in this cell."]}, "run_times": {"this_property": ["r²SCAN+U single point with density of states (27 atoms, 80 k-points, 539-point k-mesh for the density of states, spin-polarised): 2.9 min on 16 vCPUs (AMD EPYC)."]}}